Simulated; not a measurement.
{"formula": "MgSiP2", "space_group": "I-42d", "property": "the band gap in LAK, TASK, mTASK or HLE17, semilocal stand-ins for a hybrid", "method": {"name": "a meta-GGA made for gaps, starting from the crystal as relaxed in r²SCAN", "program": "VASP 6.6.1", "settings": {"functional": "HLE17"}, "run_in": "HLE17", "in_general": "Each meta-GGA is self-consistent on the ground state's structure and magnetic order, without spin–orbit coupling. In our tests against measured gaps, mean errors for s–p semiconductors and wide-gap insulators were: TASK +0.1 and −0.5 eV, mTASK +0.4 and +0.5, LAK −0.2 and −2.4, HLE17 −0.3 and −1.7, and r²SCAN −0.6 and −2.5. All were low for oxides with empty d shells, and TASK averaged −0.7 in oxides and fluorides. VASP gives the levels, and our own scripts find the band edges. Any check in GPAW calls Libxc through a wrapper of our own for LAK and HLE17, and makes some of its PAW files afresh.", "caveats": ["HLE17's authors scaled its exchange and correlation empirically, partly to match semiconductors' measured band gaps, and this crystal may have been among those used."]}, "values": {"band_gap_in_HLE17_in_eV": 2.37, "excess_of_the_least_direct_gap_over_the_band_gap_in_HLE17_in_eV": 0}, "structure": {"cell": {"a": 5.721, "c": 10.195}, "sites": [["Mg", "4a", 0, 0, 0], ["Si", "4b", 0, 0, 0.5], ["P", "8d", 0.2927, 0.25, 0.125]], "relaxed_in": "r²SCAN", "starting_structure": "a calculated one from the Open Quantum Materials Database"}, "notes_on_the_results": {"notes": ["Band gap in HLE17, by VASP, on the structure that r²SCAN gave: 2.37 eV, direct, at Γ.", "Band gap in r²SCAN itself, by our DFT code in the ground state: 1.62 eV, direct, at Γ."]}, "run_times": {"this_calculation": ["VASP, HLE17 ground state and band-edge search (8 atoms, 75 k-points): 89 s on 16 vCPUs (AMD EPYC)."]}}